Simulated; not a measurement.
{"formula": "SrCaSn2O6", "space_group": "Pmc2_1", "property": "phonon spectrum", "method": {"name": "harmonic phonons by finite displacements in r²SCAN", "program": "The DFT code for the forces and phonopy 4.13 for the interpolation, with our own scripts for the force constants and sums", "known_error": "In our tests of r²SCAN on insulators without moments, the highest optical frequency at Γ, without any longitudinal shift, was typically 1.3% from the measured one (91 crystals) and the entropy at 298 K 1.2% (62), with nine in ten within about 6 and 4%, but one soft polar mode was 30% too low."}, "notes": ["The force constants are from frozen waves at 8 distinct wavevectors, on a superlattice that is at least 11 Å across.", "The LO–TO splitting is from Born charges and ε∞ found by perturbation theory with r²SCAN.", "The sums over the modes are given whether or not the crystal survives to each temperature, and leave out anharmonicity and thermal expansion.", "An instability between the calculated wavevectors could be missed, as could a weak one to a uniform strain.", "The Debye temperature is that of a Debye spectrum with the same mean frequency, and can lie far from the usual one, which rests on the sound waves.", "The dispersion's lines are in the reciprocal axes of the conventional cell, and run from Γ up to the wave that doubles the primitive cell. A point with * is interpolated, which is least sure for the lowest branches, and can make a real mode imaginary. At ζ = 0 the longitudinal modes have their shift for that direction.", "Wavevectors q are in the reciprocal axes of the conventional cell.", "The values leave out spin–orbit coupling.", "The remaining notes are on the crystal's structure and ground state.", "The gap in r²SCAN is typically 20 to 30% too narrow, by our tests."], "values": {"has_imaginary_modes": false, "highest_frequency_cm-1": 747, "optical_frequencies_at_gamma_cm-1": [104, 120, 123, 124, 137, 137, 143, 145, 149, 155, 160, 170, 174, 185, 191, 192, 202, 207, 217, 220, 241, 242, 255, 256, 260, 261, 263, 271, 285, 289, 295, 320, 320, 334, 346, 355, 361, 364, 380, 400, 408, 421, 423, 455, 473, 489, 495, 502, 612, 615, 619, 619, 625, 635, 700, 718, 739], "frequencies_at_zone_boundary_cm-1": {"q = (1/2, 0, 0)": [68, 73, 78, 85, 118, 122, 129, 130, 131, 135, 144, 154, 160, 166, 171, 181, 186, 192, 208, 212, 212, 212, 212, 230, 231, 254, 256, 257, 271, 279, 285, 286, 288, 296, 317, 329, 333, 348, 351, 362, 377, 401, 405, 420, 437, 443, 462, 466, 497, 500, 526, 582, 617, 618, 628, 633, 675, 725, 732, 741], "q = (1/2, 1/2, 0)": [75, 98, 100, 104, 109, 116, 118, 125, 126, 132, 138, 149, 165, 173, 182, 186, 197, 200, 206, 206, 207, 211, 218, 224, 227, 231, 238, 244, 273, 276, 277, 281, 316, 316, 328, 330, 338, 344, 347, 350, 374, 383, 388, 401, 465, 469, 469, 473, 548, 551, 551, 562, 578, 580, 594, 600, 712, 732, 732, 747], "q = (0, 1/2, 1/2)": [85, 85, 100, 100, 116, 116, 129, 129, 132, 132, 140, 140, 156, 156, 159, 159, 179, 179, 211, 211, 221, 221, 222, 222, 231, 231, 252, 252, 291, 291, 298, 298, 303, 303, 345, 345, 349, 349, 353, 353, 386, 386, 396, 396, 454, 454, 477, 477, 494, 494, 609, 609, 622, 622, 625, 625, 691, 691, 722, 722], "q = (0, 1/2, 0)": [87, 92, 96, 104, 106, 114, 121, 131, 133, 134, 137, 140, 172, 176, 176, 182, 182, 193, 196, 205, 208, 215, 218, 219, 234, 241, 243, 245, 273, 275, 279, 287, 312, 315, 323, 330, 335, 354, 355, 359, 376, 378, 386, 402, 453, 467, 470, 490, 529, 530, 551, 561, 578, 583, 624, 625, 708, 724, 729, 740], "q = (1/2, 0, 1/2)": [93, 93, 94, 94, 104, 104, 119, 119, 136, 136, 142, 142, 175, 175, 194, 194, 198, 198, 201, 201, 214, 214, 225, 225, 234, 234, 259, 259, 274, 274, 276, 276, 317, 317, 319, 319, 347, 347, 371, 371, 383, 383, 390, 390, 448, 448, 455, 455, 548, 548, 575, 575, 582, 582, 596, 596, 721, 721, 740, 740], "q = (0, 0, 1/2)": [95, 95, 105, 105, 111, 111, 116, 116, 143, 143, 145, 145, 155, 155, 179, 179, 184, 184, 207, 207, 222, 222, 228, 228, 228, 228, 261, 261, 282, 282, 289, 289, 301, 301, 332, 332, 333, 333, 373, 373, 392, 392, 399, 399, 424, 424, 470, 470, 530, 530, 573, 573, 585, 585, 624, 624, 719, 719, 731, 731], "q = (1/2, 1/2, 1/2)": [98, 98, 108, 108, 111, 111, 121, 121, 133, 133, 142, 142, 149, 149, 163, 163, 195, 195, 203, 203, 209, 209, 222, 222, 247, 247, 257, 257, 290, 290, 299, 299, 317, 317, 324, 324, 342, 342, 351, 351, 384, 384, 393, 393, 464, 464, 467, 467, 531, 531, 570, 570, 617, 617, 620, 620, 705, 705, 726, 726]}, "dispersion_cm-1": {"(ζ, 0, 0)": {"ζ = 0": [0, 0, 0, 104, 123, 124, 125, 137, 137, 143, 145, 155, 160, 166, 170, 174, 185, 191, 202, 205, 207, 217, 220, 241, 255, 256, 260, 261, 263, 271, 281, 285, 289, 295, 320, 329, 334, 346, 355, 364, 380, 400, 408, 421, 423, 455, 457, 473, 489, 495, 502, 615, 619, 619, 625, 635, 669, 718, 735, 739], "ζ = 1/4*": [38, 41, 70, 97, 108, 123, 127, 128, 134, 142, 154, 157, 165, 169, 172, 175, 181, 187, 197, 205, 210, 216, 223, 236, 244, 256, 259, 261, 266, 273, 282, 284, 292, 295, 317, 331, 333, 348, 352, 364, 378, 400, 407, 422, 427, 451, 459, 470, 496, 501, 505, 603, 616, 619, 626, 635, 672, 722, 734, 740], "ζ = 1/2": [68, 73, 78, 85, 118, 122, 129, 130, 131, 135, 144, 154, 160, 166, 171, 181, 186, 192, 208, 212, 212, 212, 212, 230, 231, 254, 256, 257, 271, 279, 285, 286, 288, 296, 317, 329, 333, 348, 351, 362, 377, 401, 405, 420, 437, 443, 462, 466, 497, 500, 526, 582, 617, 618, 628, 633, 675, 725, 732, 741]}, "(0, ζ, 0)": {"ζ = 0": [0, 0, 0, 104, 120, 123, 125, 137, 137, 143, 145, 149, 155, 160, 170, 184, 191, 191, 192, 203, 207, 217, 220, 242, 255, 255, 260, 261, 263, 269, 274, 285, 289, 295, 320, 320, 338, 346, 356, 361, 380, 400, 408, 421, 423, 451, 473, 488, 489, 495, 502, 612, 615, 619, 619, 625, 700, 708, 731, 739], "ζ = 1/4*": [54, 54, 90, 114, 117, 120, 126, 127, 131, 142, 144, 146, 149, 157, 168, 181, 184, 191, 192, 200, 206, 222, 234, 238, 244, 251, 254, 260, 260, 266, 278, 290, 293, 308, 322, 328, 335, 349, 357, 360, 373, 386, 398, 416, 436, 460, 474, 489, 498, 516, 526, 577, 603, 608, 621, 627, 708, 714, 730, 739], "ζ = 1/2": [87, 92, 96, 104, 106, 114, 121, 131, 133, 134, 137, 140, 172, 176, 176, 182, 182, 193, 196, 205, 208, 215, 218, 219, 234, 241, 243, 245, 273, 275, 279, 287, 312, 315, 323, 330, 335, 354, 355, 359, 376, 378, 386, 402, 453, 467, 470, 490, 529, 530, 551, 561, 578, 583, 624, 625, 708, 724, 729, 740]}, "(0, 0, ζ)": {"ζ = 0": [0, 0, 0, 104, 120, 124, 127, 137, 137, 143, 145, 149, 155, 160, 170, 174, 185, 192, 202, 202, 209, 217, 221, 241, 242, 256, 258, 260, 263, 264, 271, 289, 291, 319, 320, 334, 346, 355, 361, 364, 380, 396, 408, 419, 421, 423, 455, 487, 489, 495, 503, 612, 615, 619, 625, 635, 700, 718, 720, 739], "ζ = 1/4*": [54, 58, 89, 115, 116, 119, 120, 131, 138, 144, 145, 145, 147, 164, 165, 175, 176, 190, 203, 205, 212, 217, 222, 240, 241, 247, 254, 269, 272, 275, 276, 287, 294, 321, 321, 324, 342, 345, 369, 370, 384, 388, 413, 414, 414, 424, 460, 482, 500, 520, 532, 575, 612, 621, 623, 626, 714, 718, 720, 738], "ζ = 1/2": [95, 95, 105, 105, 111, 111, 116, 116, 143, 143, 145, 145, 155, 155, 179, 179, 184, 184, 207, 207, 222, 222, 228, 228, 228, 228, 261, 261, 282, 282, 289, 289, 301, 301, 332, 332, 333, 333, 373, 373, 392, 392, 399, 399, 424, 424, 470, 470, 530, 530, 573, 573, 585, 585, 624, 624, 719, 719, 731, 731]}}, "density_of_states": {"bin_width_cm-1": 40, "percent_of_modes": [0, 1, 9, 12, 10, 10, 7, 8, 8, 7, 2, 5, 2, 3, 3, 6, 0, 3, 4]}, "mean_frequency_cm-1": 324, "mean_frequency_by_element_cm-1": {"Sr": 149, "Ca": 197, "Sn": 219, "O": 409}, "debye_temperature_of_the_mean_frequency_K": 621, "widest_gap_cm-1": 34, "branch_groups": [{"branches": 56, "range_cm-1": [0, 635], "kinetic_energy_percent": {"O": 57, "Sn": 21, "Ca": 11, "Sr": 11}}, {"branches": 4, "range_cm-1": [669, 747], "kinetic_energy_percent": {"O": 96}}], "zero_point_energy_meV_per_atom": 60.2, "vibrational_free_energy_meV_per_atom": {"50 K": 60, "100 K": 59, "200 K": 49, "298 K": 31, "600 K": -61, "1000 K": -239}, "vibrational_entropy_J_per_K_mol_atoms": {"50 K": 1.1, "100 K": 5.0, "200 K": 13.7, "298 K": 21.0, "600 K": 36.3, "1000 K": 48.6}, "isochoric_heat_capacity_J_per_K_mol_atoms": {"50 K": 2.9, "100 K": 8.8, "200 K": 16.3, "298 K": 19.9, "600 K": 23.4, "1000 K": 24.4}, "isochoric_specific_heat_at_298_K_J_per_g_K": 0.432, "mean_on_site_force_constant_N_per_m": {"Sr": 138, "Ca": 106, "Sn": 424, "O": 187}, "rms_displacement_along_one_axis_at_298_K_Å": {"Sr": 0.077, "Ca": 0.087, "Sn": 0.053, "O": 0.084}, "rms_displacement_along_one_axis_at_0_K_Å": {"Sr": 0.039, "Ca": 0.05, "Sn": 0.029, "O": 0.057}, "rms_displacement_by_axis_at_298_K_Å": {"Sr": {"a": 0.076, "b": 0.076, "c": 0.078}, "Ca": {"a": 0.092, "b": 0.085, "c": 0.083}, "Sn": {"a": 0.053, "b": 0.054, "c": 0.053}, "O": {"a": 0.085, "b": 0.082, "c": 0.084}}}, "structure": {"cell": {"a": 8.005, "b": 5.616, "c": 5.712}, "sites": [["Sr", "2a", 0, 0.239, 0], ["Ca", "2b", 0.5, 0.2577, 0.0863], ["Sn", "4c", 0.2545, 0.2491, 0.5389], ["O", "2a", 0, 0.324, 0.5545], ["O", "2b", 0.5, 0.1536, 0.5022], ["O", "4c", 0.2125, 0.0443, 0.2457], ["O", "4c", 0.3022, 0.4547, 0.8321]], "relaxed_in": "r²SCAN", "starting_structure": "a calculated one from the Open Quantum Materials Database"}, "ground_state": {"method": "r²SCAN", "program": "dft", "energy_above_hull_meV_per_atom": 11, "magnetic_order": "none"}, "notes_on_the_results": {"notes": ["The optical frequencies at Γ are without the shift of the longitudinal modes, which takes none above the highest.", "The zone's boundary is listed only where a wave doubles the cell. The softest mode there has 47% of its kinetic energy on Sn, 33% on Sr and 19% on O, and moves the atoms mostly along b. Sr moves furthest."]}, "run_times": {"this_property": ["r²SCAN single point (20 atoms, 64 k-points): 34 s on 4 vCPUs (Intel Xeon).", "r²SCAN single point, 145 runs: from 8 s (20 atoms, 64 k-points) to 40 s (40 atoms, 32 k-points) on 16 vCPUs, summing to 53 min.", "r²SCAN DFPT permittivity and Born charges with their ground state (20 atoms, 36 k-points, further k-points of its own for the field's response): 25 s on 16 vCPUs (Intel Xeon).", "phonopy, phonon spectrum and thermal properties from given force constants (20 atoms): 3 s on 4 vCPUs (AMD EPYC).", "phonopy, phonon density of states from given force constants (20 atoms): 2 s on 4 vCPUs (AMD EPYC).", "phonopy, phonon dispersion from given force constants (20 atoms): 1 s on 4 vCPUs (AMD EPYC).", "Together these used 14 vCPU-hours."]}}